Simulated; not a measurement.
{"material": "amorphous SiO₂/largely crystalline HfO₂ with an oxide layer of 75% Te and 25% Dy", "family": "dipole layers between amorphous silica and largely crystalline hafnia", "design": {"dopant": "Te", "codopant": "Dy", "share": 25}, "added_cations_1e14_per_cm2": {"Dy": 1.81, "Te": 5.44}, "method": "Learned potentials made this structure. NEP89 quenched the two films, and PET-MAD relaxed them, and then, with every mass set to 25 u, melted the middle of the stack at 5000 K, held it at 3200 K for 4.5 ps, cooled it to 1400 K in 9 ps and then to 100 K, and relaxed it. r²SCAN in our DFT code at 500 eV (PAW, Γ point, dipole correction) then relaxed it for up to 12 steps, towards 0.12 eV/Å. Atoms tagged 0 stayed where the potentials put them, and those tagged 2 moved as one body. The undoped stacks' and crystalline oxides' values were calculated beforehand in our DFT code, with the same PAW files. A threshold shift is the vacuum step of a blank, which is the same stack with a layer of HfO₂, less this stack's. The learned potential is poor for open 4f shells, so it melted Y in place of Dy, and only the DFT relaxation tells the two apart. There Dy is trivalent, with its 4f electrons held in the core, so their levels are left out of the gap.", "check_against_measurements": "This method missed its check: for six elements, differences between mean shifts were 0.32 V off, where 0.25 was allowed and predicting no change gives 0.44. That supports a large change's direction, and not its size. The other quantities are unchecked. Measured with Dy alone, in other stacks: about −0.25 V from a 1 nm cap, of which an unknown share reached the interface (Van Elshocht et al., Journal of Vacuum Science and Technology B 27, 209, 2009). No measured shift was compared for Te.", "limits": "There is no silicon channel, gate metal or fixed charge, and the layer was put at the interface by hand. The potentials have no explicit long-range electrostatics. PET-MAD's energies favour large dipoles more than r²SCAN's do, so it probably exaggerates differences between layers. The slab's free faces can set its gap. The melt's height is fixed by an assumed volume for each oxide, which the added thickness mostly repeats.", "note": "This is one small glass. Its step scatters from glass to glass by 0.6 to 1.2 V, depending on the layer, so only the mean of many is a prediction. A state's shares are as our DFT code divides it among the atoms, and another division would give other shares.", "caution": "Some of these results are doubtful; see the notes after them.", "zero_of_the_shifts": "The blank only adds HfO₂ to HfO₂, which should shift nothing, yet its vacuum step lies 0.26 ± 0.05 V from that of the stack with no layer, for an unknown cause. So the zero of these shifts is unsure by about that much, and those from the blank were mostly more negative than the measured ones.", "threshold_shift_of_all_cells_V": {"mean": -0.775, "standard_error": 0.076, "cells": 127, "mean_from_the_stack_with_no_layer": -0.503}, "r2SCAN": {"vacuum_step_hafnia_less_silica_eV": -0.915, "slab_gap_eV": 2.976, "highest_filled_state_shares": {"O": 0.74, "Si": 0.0, "Hf": 0.04, "Te": 0.22, "Dy": 0.0}, "lowest_empty_state_shares": {"O": 0.42, "Si": 0.01, "Hf": 0.03, "Te": 0.53, "Dy": 0.0}, "threshold_shift_V": -0.578, "largest_force_left_eV_per_angstrom": 0.114, "dopants": {"Dy": {"effective_coordination_number": 4.42, "oxygen_bond_angstrom": 2.177, "share_of_its_oxygens_on_Si": 0.44, "share_of_its_oxygens_on_Hf": 0.33}, "Te": {"effective_coordination_number": 3.42, "oxygen_bond_angstrom": 1.937, "share_of_its_oxygens_on_Si": 0.16, "share_of_its_oxygens_on_Hf": 0.58}}, "Si_O_Si_bridges": 44, "oxygens_on_one_Si": 8, "O_O_bonds": 0}, "HSE06_on_that_structure": {"vacuum_step_hafnia_less_silica_eV": -0.989, "slab_gap_eV": 3.785}, "structure_from_the_learned_potentials": {"cell_angstrom": [10.5, 10.5, 30.0], "elements": "O Si Si O O Si Si O O Si O O Si O O O O O Si O O O O O O O O O Si O O Si O O O Si Si O O O Si O O O Si O O Si O O Si Si Si O Si O O O O Si O O Si Si Si O Si Si O O O O Hf Hf O Hf Hf O O O Hf Hf O O O O O O O O O O Hf O O O Hf Hf Hf O O O O O O Hf O Hf O O O O O O O O O Hf Hf Hf O O O Hf O O O Hf O O Hf Hf Hf O O Hf O O Hf O O Hf O Hf O O O O O O Te O Te Te O Te O Te O Te O Dy O O O O Dy", "tags": "10001011111010010011000010101010111011110000100001011100011010100010011012111211221212221212222112122111222112121122222121111112121121222211112211111111111111111111111", "positions_angstrom": [[10.265, 0.051, 10.097], [2.773, 7.508, 6.176], [5.548, 6.995, 6.98], [3.584, 1.217, 7.921], [3.349, 0.102, 12.717], [3.217, 6.475, 8.686], [9.968, 5.106, 10.758], [2.604, 2.592, 13.326], [3.947, 10.393, 10.175], [4.418, 10.006, 11.677], [7.718, 2.671, 9.208], [2.497, 7.604, 7.775], [2.155, 1.058, 13.299], [8.548, 8.969, 6.018], [0.393, 4.509, 6.754], [10.402, 8.997, 12.238], [6.854, 7.806, 7.492], [10.115, 5.268, 9.117], [3.779, 1.388, 9.515], [3.989, 5.879, 12.704], [9.142, 8.653, 8.588], [6.147, 5.694, 6.218], [2.276, 0.732, 5.788], [8.913, 0.657, 7.555], [0.769, 4.41, 11.339], [10.33, 0.14, 5.41], [0.789, 0.94, 12.399], [8.212, 4.478, 7.462], [10.154, 0.022, 11.74], [4.796, 1.503, 5.638], [8.631, 4.461, 11.413], [2.027, 4.667, 6.708], [4.395, 8.37, 11.782], [8.651, 0.35, 12.243], [5.218, 2.071, 9.877], [0.05, 9.358, 9.008], [6.186, 3.263, 9.42], [0.226, 0.125, 16.816], [5.941, 10.471, 12.037], [6.688, 0.737, 17.14], [6.69, 4.342, 6.919], [7.545, 0.778, 5.294], [4.416, 7.71, 6.024], [2.776, 3.269, 6.298], [7.261, 0.776, 11.514], [5.593, 3.934, 8.061], [2.401, 5.958, 5.74], [9.656, 5.201, 7.57], [9.346, 6.672, 6.959], [7.119, 2.333, 11.915], [8.824, 0.057, 6.023], [1.757, 0.234, 16.355], [0.554, 7.81, 11.378], [0.93, 8.288, 9.878], [1.202, 10.078, 6.116], [2.55, 5.073, 8.196], [4.798, 6.534, 8.34], [3.18, 6.4, 10.31], [2.696, 2.302, 10.223], [6.364, 1.635, 6.051], [6.179, 4.364, 10.601], [6.475, 1.238, 7.634], [7.148, 3.976, 11.888], [3.366, 1.736, 6.405], [7.773, 1.135, 8.617], [0.888, 9.844, 7.706], [3.425, 7.099, 11.769], [8.456, 7.984, 7.284], [6.737, 3.186, 5.806], [2.619, 9.366, 16.748], [7.483, 0.282, 9.955], [1.851, 8.677, 5.522], [4.685, 3.119, 20.609], [4.598, 2.116, 24.28], [2.746, 5.298, 17.158], [8.092, 3.154, 20.566], [1.118, 8.262, 20.55], [2.847, 0.967, 24.704], [6.406, 5.91, 17.095], [8.329, 9.108, 15.919], [2.844, 10.033, 23.176], [6.35, 10.032, 23.175], [4.238, 4.282, 14.926], [4.597, 3.369, 22.698], [1.478, 5.089, 14.512], [6.35, 8.659, 24.645], [9.848, 8.658, 24.656], [8.108, 8.621, 22.693], [2.877, 9.636, 20.981], [2.845, 6.22, 24.705], [6.328, 9.774, 20.958], [4.598, 0.644, 22.889], [9.845, 4.778, 23.181], [8.097, 5.896, 22.885], [6.348, 0.967, 24.703], [8.273, 9.594, 18.972], [8.088, 8.445, 20.62], [4.597, 7.366, 24.277], [4.225, 8.278, 16.942], [1.089, 8.62, 22.693], [8.1, 3.371, 22.696], [9.783, 9.776, 21.119], [9.662, 7.226, 20.43], [3.965, 6.998, 15.379], [1.096, 0.647, 22.888], [2.844, 4.78, 23.183], [4.596, 5.894, 22.89], [1.104, 3.056, 20.672], [6.339, 4.515, 21.022], [6.349, 3.408, 24.651], [4.675, 1.688, 18.977], [8.099, 0.647, 22.884], [2.916, 1.974, 20.677], [6.432, 7.272, 20.278], [1.096, 3.369, 22.701], [2.843, 8.659, 24.645], [6.347, 6.218, 24.703], [8.099, 2.114, 24.278], [6.347, 4.78, 23.18], [6.168, 5.679, 19.049], [4.598, 8.619, 22.693], [4.347, 7.05, 18.648], [0.689, 9.462, 19.064], [6.442, 0.536, 19.166], [4.573, 4.46, 19.091], [1.044, 1.619, 19.165], [9.851, 4.509, 20.97], [8.099, 7.366, 24.276], [1.232, 4.332, 19.179], [9.843, 3.406, 24.654], [9.855, 0.546, 19.502], [4.554, 8.436, 20.443], [1.094, 7.367, 24.277], [2.887, 4.479, 21.075], [9.844, 6.215, 24.705], [9.847, 10.028, 23.178], [9.847, 0.963, 24.706], [1.095, 5.895, 22.889], [2.815, 5.651, 19.295], [4.933, 9.501, 18.714], [6.391, 1.982, 20.729], [10.062, 5.535, 19.135], [2.847, 3.409, 24.656], [1.096, 2.113, 24.283], [9.834, 1.992, 20.959], [9.023, 5.809, 14.929], [2.911, 7.16, 20.718], [7.978, 4.608, 19.034], [10.095, 4.501, 17.286], [1.843, 0.508, 14.771], [2.891, 0.776, 19.037], [5.549, 9.137, 15.754], [0.192, 6.544, 14.387], [5.19, 5.874, 14.397], [0.657, 7.493, 15.867], [2.499, 4.062, 15.839], [1.133, 6.866, 18.935], [8.353, 5.042, 16.679], [8.874, 6.65, 17.713], [6.996, 10.33, 15.547], [9.964, 6.644, 11.331], [2.721, 3.863, 11.629], [8.214, 1.701, 19.073], [6.527, 4.59, 13.217], [1.905, 7.433, 12.219], [2.637, 1.418, 17.122], [9.954, 8.618, 17.308]]}, "structure_after_r2SCAN": {"cell_angstrom": [10.5, 10.5, 30.0], "elements": "O Si Si O O Si Si O O Si O O Si O O O O O Si O O O O O O O O O Si O O Si O O O Si Si O O O Si O O O Si O O Si O O Si Si Si O Si O O O O Si O O Si Si Si O Si Si O O O O Hf Hf O Hf Hf O O O Hf Hf O O O O O O O O O O Hf O O O Hf Hf Hf O O O O O O Hf O Hf O O O O O O O O O Hf Hf Hf O O O Hf O O O Hf O O Hf Hf Hf O O Hf O O Hf O O Hf O Hf O O O O O O Te O Te Te O Te O Te O Te O Dy O O O O Dy", "tags": "10001011111010010011000010101010111011110000100001011100011010100010011012111211221212221212222112122111222112121122222121111112121121222211112211111111111111111111111", "positions_angstrom": [[10.256, 0.049, 10.089], [2.773, 7.508, 6.176], [5.548, 6.995, 6.98], [3.584, 1.217, 7.921], [3.335, -0.002, 12.629], [3.217, 6.475, 8.686], [10.019, 5.08, 10.751], [2.655, 2.478, 13.308], [4.028, 10.35, 10.114], [4.45, 9.938, 11.622], [7.724, 2.665, 9.199], [2.497, 7.604, 7.775], [2.167, 0.957, 13.245], [8.548, 8.969, 6.018], [0.393, 4.509, 6.754], [10.422, 8.973, 12.223], [6.854, 7.806, 7.492], [10.115, 5.268, 9.117], [3.793, 1.36, 9.514], [4.036, 5.806, 12.65], [9.142, 8.653, 8.588], [6.147, 5.694, 6.218], [2.276, 0.732, 5.788], [8.913, 0.657, 7.555], [0.831, 4.39, 11.313], [10.33, 0.14, 5.41], [0.783, 0.926, 12.373], [8.212, 4.478, 7.462], [10.155, -0.006, 11.73], [4.796, 1.503, 5.638], [8.696, 4.412, 11.405], [2.027, 4.667, 6.708], [4.463, 8.306, 11.736], [8.651, 0.305, 12.235], [5.2, 2.104, 9.886], [0.05, 9.358, 9.008], [6.196, 3.268, 9.421], [0.28, -0.114, 16.754], [5.951, 10.439, 12.024], [6.764, 0.449, 16.984], [6.69, 4.342, 6.919], [7.545, 0.778, 5.294], [4.416, 7.71, 6.024], [2.776, 3.269, 6.298], [7.268, 0.742, 11.502], [5.593, 3.934, 8.061], [2.401, 5.958, 5.74], [9.656, 5.201, 7.57], [9.346, 6.672, 6.959], [7.138, 2.299, 11.885], [8.824, 0.057, 6.023], [1.8, 0.022, 16.262], [0.601, 7.797, 11.37], [0.947, 8.294, 9.868], [1.202, 10.078, 6.116], [2.55, 5.073, 8.196], [4.798, 6.534, 8.34], [3.178, 6.383, 10.296], [2.684, 2.211, 10.26], [6.364, 1.635, 6.051], [6.24, 4.368, 10.6], [6.475, 1.238, 7.634], [7.209, 3.94, 11.874], [3.366, 1.736, 6.405], [7.773, 1.135, 8.617], [0.888, 9.844, 7.706], [3.47, 7.05, 11.756], [8.456, 7.984, 7.284], [6.737, 3.186, 5.806], [2.711, 9.176, 16.6], [7.478, 0.268, 9.939], [1.851, 8.677, 5.522], [4.788, 2.826, 20.454], [4.69, 1.79, 24.124], [2.832, 5.046, 17.037], [8.18, 2.853, 20.4], [1.208, 7.963, 20.4], [2.939, 0.642, 24.548], [6.481, 5.596, 16.889], [8.443, 8.91, 15.738], [2.937, 9.708, 23.021], [6.442, 9.706, 23.019], [4.309, 4.142, 14.812], [4.69, 3.043, 22.542], [1.543, 4.886, 14.418], [6.442, 8.333, 24.489], [9.94, 8.332, 24.5], [8.201, 8.295, 22.538], [2.97, 9.327, 20.829], [2.938, 5.894, 24.55], [6.425, 9.466, 20.812], [4.69, 0.318, 22.733], [9.937, 4.452, 23.025], [8.189, 5.571, 22.73], [6.441, 0.641, 24.547], [8.348, 9.3, 18.816], [8.177, 8.142, 20.471], [4.689, 7.041, 24.121], [4.289, 8.068, 16.849], [1.182, 8.295, 22.538], [8.192, 3.045, 22.54], [9.863, 9.474, 20.961], [9.736, 6.923, 20.264], [3.937, 6.809, 15.296], [1.189, 0.322, 22.732], [2.936, 4.454, 23.028], [4.688, 5.568, 22.734], [1.19, 2.761, 20.52], [6.431, 4.214, 20.851], [6.441, 3.083, 24.495], [4.77, 1.396, 18.828], [8.192, 0.322, 22.729], [3.02, 1.68, 20.514], [6.533, 6.966, 20.1], [1.188, 3.044, 22.545], [2.935, 8.334, 24.489], [6.44, 5.893, 24.548], [8.192, 1.788, 24.123], [6.44, 4.455, 23.024], [6.253, 5.385, 18.862], [4.691, 8.293, 22.538], [4.436, 6.765, 18.494], [0.749, 9.14, 18.918], [6.542, 0.237, 19.025], [4.67, 4.167, 18.931], [1.153, 1.299, 19.061], [9.934, 4.206, 20.802], [8.191, 7.041, 24.12], [1.318, 4.026, 19.018], [9.935, 3.081, 24.499], [9.943, 0.257, 19.341], [4.645, 8.127, 20.304], [1.186, 7.042, 24.122], [2.979, 4.166, 20.918], [9.936, 5.889, 24.55], [9.94, 9.703, 23.023], [9.939, 0.638, 24.55], [1.187, 5.569, 22.734], [2.905, 5.348, 19.153], [5.042, 9.214, 18.576], [6.487, 1.672, 20.582], [10.156, 5.248, 18.978], [2.939, 3.083, 24.5], [1.189, 1.788, 24.127], [9.912, 1.696, 20.797], [9.082, 5.622, 14.827], [3.017, 6.849, 20.574], [8.056, 4.292, 18.844], [10.213, 4.29, 17.098], [1.844, 0.35, 14.69], [2.992, 0.506, 18.89], [5.693, 8.797, 15.658], [0.256, 6.332, 14.306], [5.233, 5.759, 14.363], [0.733, 7.276, 15.775], [2.572, 3.843, 15.704], [1.224, 6.562, 18.815], [8.439, 4.746, 16.526], [8.9, 6.357, 17.582], [7.058, 10.061, 15.393], [10.024, 6.617, 11.322], [2.764, 3.791, 11.65], [8.301, 1.413, 18.904], [6.611, 4.52, 13.223], [1.963, 7.447, 12.205], [2.69, 1.206, 17.032], [9.977, 8.35, 17.19]]}, "notes_on_the_results": {"known_limit": "Where our DFT code holds a lanthanide's 4f shell in the core, it uses pslibrary's PAW files with an added f projector. That projector was set by agreement with VASP, so a repeat in VASP isn't wholly independent. "}, "run_times": ["melt and quench of 2 cells with the learned potential PET-MAD, 64 runs (167 atoms): 2,079 to 9,464 s each on 4 vCPUs (AMD EPYC, Intel Xeon).", "r²SCAN relaxation in our DFT code, 127 runs (167 atoms): 166 to 764 s each on 16 vCPUs (AMD EPYC, Intel Xeon).", "HSE06 single point in our DFT code, 4 runs (167 atoms): 463 to 773 s each on 16 vCPUs (AMD EPYC)."]}